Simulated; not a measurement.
{"formula": "K3SnCl6", "space_group": "R-3", "property": "Mössbauer parameters", "of": {"nucleus": "119Sn"}, "method": {"name": "r²SCAN+rVV10", "program": "dft", "known_error": "In our tests its isomer shifts missed 27 measured ones by 0.12 mm/s on average, and its splittings were typically a quarter off, and too large for tin(II)."}, "notes": ["The parameters are for atoms at rest. Velocities are for the γ ray of 23.87 keV. The splitting has the sign of eQVzz, for the excited level's tabulated quadrupole moment Q of −132 mb (Stone, IAEA, INDC(NDS)-0833, 2021). A site's number counts its element's sites in the structure's order.", "The isomer shift is against CaSnO₃ or SnO₂, from the density at the nucleus by a straight line that is fitted to the measured shifts of 27 sites. How well it ranks similar crystals hasn't been tested.", "Spin–orbit coupling is left out, which can move the gradients at and beside Sn. In our tests it moved some heavy elements' by next to nothing, and Bi's in Bi₂Se₃ by over half.", "The remaining notes are on the crystal's structure and ground state.", "The gap of a halide in r²SCAN+rVV10 is typically 25 to 35% too narrow, by our tests."], "caution": "The crystal's structure or ground state is in some doubt; see the notes after the results.", "structure": {"cell": {"a": 13.008, "c": 12.42}, "sites": [["K", "18f", 0.0476, 0.2842, 0.1387], ["Sn", "3a", 0, 0, 0], ["Sn", "3b", 0, 0, 0.5], ["Cl", "18f", 0.03, 0.2043, 0.8913], ["Cl", "18f", 0.0661, 0.178, 0.3875]], "relaxed_in": "r²SCAN+rVV10", "starting_structure": "a calculated one from the Alexandria database"}, "values": {"sites": {"Sn1": {"isomer_shift_mm_per_s": 4.34, "quadrupole_splitting_mm_per_s": -0.37, "Vzz_1e21_V_per_m2": 4.41, "asymmetry": 0, "Vzz_axis": "along c"}, "Sn2": {"isomer_shift_mm_per_s": 0.68, "quadrupole_splitting_mm_per_s": -0.06, "Vzz_1e21_V_per_m2": 0.72, "asymmetry": 0, "Vzz_axis": "along c"}}, "mean_isomer_shift_mm_per_s": 2.51}, "ground_state": {"method": "r²SCAN+rVV10", "program": "dft", "energy_above_hull_meV_per_atom": 49, "magnetic_order": "none"}, "notes_on_the_results": {"notes": ["By Löwdin's projections, Sn1's valence shell holds 1.92 s and 1.38 p electrons, of which the p orbital along the axis of Vzz holds 0.42 electrons, and the two across it 0.48 each on average; Sn2's valence shell holds 1.05 s and 1.74 p electrons, of which the p orbital along the axis of Vzz holds 0.57 electrons, and the two across it 0.59 each on average. These counts move charge from anions to cations, so they compare only between sites with like neighbours, and to about 0.03 electron. In our tests an imbalance of under 0.2 electron followed the gradient poorly. In a few test crystals an s electron was worth about +3.6 mm/s of shift, and a p electron −0.4.", "The remaining notes are on the crystal's structure and ground state.", "The crystal's relaxation moved far from the starting structure.", "Started from a learned potential's guess instead, DFT relaxes the crystal into another form, with space group R-3 and 31.12 Å³ per atom, which is 5 meV per atom lower, and which the energy above the hull doesn't count."]}, "run_times": {"this_property": ["r²SCAN+rVV10 single point with electric field gradients (20 atoms, 81 k-points): 11 s on 16 vCPUs (Intel Xeon).", "r²SCAN+rVV10 single point (20 atoms, 81 k-points): 17 s on 16 vCPUs (Intel Xeon).", "Together these used 7.5 vCPU-minutes."]}}